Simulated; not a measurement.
{"formula": "Pd8SnSb2", "space_group": "C2/m", "property": "Mössbauer parameters", "of": {"nucleus": "119Sn"}, "method": {"name": "r²SCAN", "program": "dft", "known_error": "In our tests its isomer shifts missed 27 measured ones by 0.12 mm/s on average, and its splittings were typically a quarter off, and too large for tin(II)."}, "notes": ["The parameters are for atoms at rest. Velocities are for the γ ray of 23.87 keV. The splitting has the sign of eQVzz, for the excited level's tabulated quadrupole moment Q of −132 mb (Stone, IAEA, INDC(NDS)-0833, 2021).", "The isomer shift is against CaSnO₃ or SnO₂, from the density at the nucleus by a straight line that is fitted to the measured shifts of 27 sites. How well it ranks similar crystals hasn't been tested.", "Spin–orbit coupling is left out, which can move the gradients at and beside Sn and Sb. In our tests it moved some heavy elements' by next to nothing, and Bi's in Bi₂Se₃ by over half."], "structure": {"cell": {"a": 14.786, "b": 4.154, "c": 6.422, "beta": 110.57}, "sites": [["Pd", "4i", 0.0892, 0, 0.453], ["Pd", "4i", 0.1724, 0, 0.9316], ["Pd", "4i", 0.3341, 0, 0.7612], ["Pd", "4i", 0.4688, 0, 0.2424], ["Sn", "2a", 0, 0, 0], ["Sb", "4i", 0.3073, 0, 0.3291]], "relaxed_in": "r²SCAN", "starting_structure": "a calculated one from the Alexandria database"}, "values": {"sites": {"Sn": {"isomer_shift_mm_per_s": 1.53, "quadrupole_splitting_mm_per_s": 0.81, "Vzz_1e21_V_per_m2": -9.55, "asymmetry": 0.34, "Vzz_axis": "at 44° to its shortest bond (to Pd)"}}}, "ground_state": {"method": "r²SCAN", "program": "dft", "energy_above_hull_meV_per_atom": 30, "magnetic_order": "none"}, "notes_on_the_results": {"notes": ["By Löwdin's projections, Sn's valence shell holds 1.36 s and 2.67 p electrons, of which the p orbital along the axis of Vzz holds 0.95 electrons, and the two across it 0.86 each on average. These counts move charge from anions to cations, so they compare only between sites with like neighbours, and to about 0.03 electron. In our tests an imbalance of under 0.2 electron followed the gradient poorly. In a few test crystals an s electron was worth about +3.6 mm/s of shift, and a p electron −0.4."]}, "run_times": {"this_property": ["r²SCAN single point with electric field gradients, 2 runs (11 atoms): 9 s (512 k-points) and 47 s (1,080 k-points) on 16 vCPUs.", "r²SCAN single point (11 atoms, 512 k-points): 38 s on 16 vCPUs (Intel Xeon).", "Together these used 25 vCPU-minutes."]}}